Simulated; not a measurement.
{"title": "First ligand exchange, on α-cristobalite SiO₂(101) with 4.9 single silanols per nm²: AlHMe₂ monomer binds at O–H and loses H as H₂", "sort": "first ligand exchange", "process": "Steps of this sort occur in a precursor's half-cycle of atomic layer deposition. These molecules and this surface are one of many combinations that were calculated for comparison, and need not be a working process.", "equation": "O–H* + AlHMe₂ → O–AlMe₂* + H₂", "notation": "A star marks what is bound to the surface. Me is methyl. AlHMe₂ arrives as a monomer. Such compounds can form dimers or chains, and the energies leave out what it takes to part those.", "surface": "α-cristobalite SiO₂(101) with 4.9 single silanols per nm²", "molecules": ["AlHMe₂, hydridodimethylaluminium (DMAH)", "H₂, hydrogen"], "series": [{"series": "on several surfaces: AlHMe₂ monomer binds at X–H and loses H as H₂", "what_changes": "the surface", "here": "α-cristobalite SiO₂(101) with 4.9 single silanols per nm²"}, {"series": "on α-cristobalite SiO₂(101) with 4.9 single silanols per nm²: AlMe₂L binds at O–H and loses L as HL", "what_changes": "the ligand L", "here": "H (monomer)"}, {"series": "on α-cristobalite SiO₂(101) with 4.9 single silanols per nm²: a precursor of Al binds at O–H and loses H as H₂", "what_changes": "the rest of the precursor", "here": "AlHMe₂ monomer"}, {"series": "on α-cristobalite SiO₂(101) with 4.9 single silanols per nm²: AlHMe₂ monomer binds at O–H and loses L as HL", "what_changes": "which ligand L reacts", "here": "H"}], "method": {"slab": "The slab was cut from the bulk crystal, with two sheets of tetrahedra. Its lowest layers are held at the bulk's places, and their cut bonds are capped with H. Its top was annealed with the learned potential PET-MAD-S 1.6, and r²SCAN+rVV10 then chose among several forms. The cell has r²SCAN+rVV10's own lattice constants. For this record DFT relaxed all but the 40 held atoms of the slab's 112 (Si₃₂H₁₆O₆₄), in a periodic cell of 12.86 by 12.86 Å at 99° (1.63 nm²) that is 25 Å high. Any DFT that went into making the slab beforehand, as for its lattice constants, was done in our DFT code, another plane-wave PAW code.", "dft": "Plane-wave PAW DFT in VASP 6.6.1, with a cutoff of 500 eV, the Γ point alone, Gaussian smearing of 0.01 eV and a dipole correction. Each gas is one molecule in a box, at the same cutoff. The PAW datasets are VASP's Al, C_GW_new, H_GW, O_GW_new and Si, whose projectors are applied in real space on slabs. Structures were converged on r²SCAN+rVV10's own forces, to 0.03 eV/Å unless a doubt says otherwise, by our optimiser, in which a learned potential only chooses the next point. Each energy is then a single point from a fresh start, with its total moment held at a whole number. Where a closed shell on a slab had orbitals that polarise easily, or a narrow gap, a start with opposed moments was tried too, and a triplet if that won, if the gap was narrow or, in r²SCAN+rVV10, if one atom had filled and empty levels close together. A molecule with a small gap was tried at other total moments. Other methods began from r²SCAN+rVV10's moments, and on a slab kept an open shell's total. The lowest state is given, and that search can miss a lower one. The values in HSE06-D3(BJ), rev-vdW-DF2 and RPBE are such single points on r²SCAN+rVV10's structures, and not those methods' own minima or saddles. RPBE has no dispersion term, so can put a state that dispersion binds, as it does a large adsorbed molecule, far too high. Short launches in RPBE start each run, seed its spins, and print the charges of r²SCAN+rVV10's orbitals, which they then hold still. Their energies and forces, of which VASP can warn, aren't used.", "search": "Paths were searched with the potential PET-MAD (PET-MAD-S 1.6, learned from r²SCAN without spin), with D3(BJ) added. From 8 choices of reacting atoms it relaxed 224 poses with the bonds half made, tried to climb from 32 of them to saddles, and drove the bonds from 20 other starts, and found 47 paths, repeats included. The choices were of these sorts: at an OH bonded to one Si, with that group's own hydrogen; at an OH bonded to one Si, with the proton of a neighbour, an OH bonded to one Si; at an OH bonded to one Si, with that group's own hydrogen, from a start that also touches an OH bonded to one Si. A second learned potential made 181 further searches for saddles and relaxed 200 poses of the adsorbed gas. The path that is given began as the second potential's proposal. 10 of the lowest paths were then tried in DFT. The record gives one that runs downhill from the gas if there is one, and otherwise the lowest, preferring those without side reactions. Each saddle has a negative curvature in DFT, and was followed down on both sides. A lower path, or another reaction altogether, may exist. Any barrier between the gas and the path's start wasn't searched for in DFT.", "clusters": "A value “on a cluster” is the slab's in HSE06-D3(BJ), plus the named method's less HSE06-D3(BJ)'s on C2H15AlO2Si2, which is cut from each structure around the reacting atoms, with H on its 6 cut bonds. A gas is its own cluster. Those runs are PySCF's, all-electron and scalar-relativistic (X2C), with density fitting and no counterpoise correction. The functionals are in x2c-TZVPPall with added diffuse functions, and the VV10 and rVV10 terms are evaluated on densities that were converged without them. CCSD(T) is on restricted Hartree–Fock orbitals in x2c-TZVPPall, with a frozen core, and without the empty natural orbitals that MP2 and HSE06 hardly fill. MP2 adds those orbitals and the step to x2c-QZVPPall with diffuse functions, without extrapolating. Whatever the cluster leaves out, such as most of a molecule's binding by dispersion, stays the hybrid's. As a test of the cut, the change from r²SCAN+rVV10 to HSE06-D3(BJ) in the barrier differs by 0.02 eV between cluster and slab, or 3% of that value. In six other cases, ωB97M-V's values on a cluster lay a mean 0.07 eV (6%) from its values on the whole slab in our DFT code, mostly binding more, and 0.19 eV (25%) for one adsorption.", "zero_point_terms": "They are harmonic, from the vibrations of 16 atoms at and around the reacting bonds, with all the others held. Each is for r²SCAN+rVV10's own states, and needn't suit a method whose value is between others. DFT's are from central differences of 0.03 Å, which soften the turning of an X–H, so that a free H₂'s or HF's reads up to about 200i cm⁻¹. "}, "known_errors": ["This sort of step missed our check against measurements. Against 4 measured apparent activation energies, of silanes with silica's OH and of water with Al–CH₃, with zero-point terms added, r²SCAN+rVV10 was off by 0.27 eV on average (31% of their mean size), and too low in 2. On the same structures the error was 0.26 eV (30%) in HSE06-D3(BJ), 0.28 eV (33%) in rev-vdW-DF2, 0.48 eV (56%) in RPBE. Of 5 differences over 0.3 eV between those cases, r²SCAN+rVV10 had the right sign in 3, and was off by 0.45 eV (55%) on average. One reference was measured in supercritical CO₂, and one is our slope through two measured rates. No barrier of a metal precursor, or on a nitride, was checked. As a rough test of energies, one molecule's ligand exchanges in r²SCAN+rVV10 released this share of a whole cycle's measured heat, which includes the film's condensation: 72% for Al₂O₃. These checks, and any counts of repeated searches, are from calculations in our DFT code, another code. On our DFT code's structures for 81 cases, VASP's barriers and energies differed from that code's by a mean 0.016 eV in r²SCAN+rVV10 (1.4% of their mean size), by 0.009 eV or less in HSE06-D3(BJ) and RPBE (under 1%), and by 0.031 eV in rev-vdW-DF2 (3%). In the 38 quickest of 64 cases that were repeated whole, r²SCAN+rVV10's values differed by a median 0.013 eV (1%). But three of those searches ended with another path or site, and had values up to fourfold, or 1.5 eV, apart.", "In 97 random steps of this kind, searched with one potential, a second search with twice the tries found a path more than 0.1 eV lower, or one with no barrier, in 16, where barriers averaged 0.9 eV. Three slower ones hadn't ended, and neither search can find a mechanism that wasn't among its routes.", "In our DFT code, a finer k-mesh moved barriers and reaction energies by under 0.01 eV on average (under 1%), and by 0.17 eV at most.", "Energies are electronic ones, extrapolated to no smearing, with no zero-point, thermal or entropy terms and no spin–orbit coupling. They hold for this slab and coverage, and the slab's size wasn't varied for this case."], "reacting_bonds": {"site_and_mechanism": "at an OH bonded to one Si, with that group's own hydrogen, from a start that also touches an OH bonded to one Si", "bonds_to_form": ["H109–H114", "Al113–O105"], "bonds_to_break": ["O105–H109", "Al113–H114"], "pairs_that_the_search_drew_together": ["Al113–O98"]}, "outcome": "One saddle was found on the path.", "values": [{"quantity": "barrier", "definition": "The energy of the saddle less that of the adsorbed complex. The path itself starts 0.23 eV above the latter, and no barrier between those two was calculated.", "eV": {"r²SCAN+rVV10": 0.6, "CCSD(T) on a cluster": 0.76, "HSE06-D3(BJ)": 0.69, "rev-vdW-DF2": 0.59, "RPBE": 0.58, "ωB97M-V on a cluster": 0.75}, "agreement": "The slab's 3 methods with dispersion span 0.10 eV, or 17% of r²SCAN+rVV10's value.", "zero_point_term_to_add_eV": {"r²SCAN+rVV10": -0.1}}, {"quantity": "saddle's energy from the gas", "definition": "The energy of the saddle less that of the reactants apart. It's negative where the saddle lies below the gas's level.", "eV": {"r²SCAN+rVV10": -0.76, "CCSD(T) on a cluster": -0.58, "HSE06-D3(BJ)": -0.68, "rev-vdW-DF2": -0.6, "RPBE": -0.02, "ωB97M-V on a cluster": -0.59}, "agreement": "The slab's 3 methods with dispersion agree on the sign, and span 0.16 eV, or 21% of r²SCAN+rVV10's value.", "zero_point_term_to_add_eV": {"r²SCAN+rVV10": -0.01}}, {"quantity": "reverse barrier", "definition": "The energy of the saddle less that of the path's end.", "eV": {"r²SCAN+rVV10": 1.49, "CCSD(T) on a cluster": 1.69, "HSE06-D3(BJ)": 1.45, "rev-vdW-DF2": 1.48, "RPBE": 1.45, "ωB97M-V on a cluster": 1.61}, "agreement": "The slab's 3 methods with dispersion span 0.04 eV, or 3% of r²SCAN+rVV10's value.", "zero_point_term_to_add_eV": {"r²SCAN+rVV10": 0.07}}, {"quantity": "adsorption energy", "definition": "The energy of the adsorbed complex less that of the reactants apart. It's negative where the gas binds, before it reacts. Only places near the reacting sites were searched.", "eV": {"r²SCAN+rVV10": -1.36, "CCSD(T) on a cluster": -1.34, "HSE06-D3(BJ)": -1.37, "rev-vdW-DF2": -1.19, "RPBE": -0.6, "ωB97M-V on a cluster": -1.34}, "agreement": "The slab's 3 methods with dispersion agree on the sign, and span 0.18 eV, or 13% of r²SCAN+rVV10's value. RPBE, without dispersion, has the same sign as r²SCAN+rVV10.", "zero_point_term_to_add_eV": {"r²SCAN+rVV10": 0.09}}, {"quantity": "reaction energy", "definition": "The energy of the products apart less that of the reactants apart. It's negative where the step releases energy. The surface after was relaxed from this path's end, and may not be in its lowest form.", "eV": {"r²SCAN+rVV10": -2.2, "CCSD(T) on a cluster": -2.22, "HSE06-D3(BJ)": -2.07, "rev-vdW-DF2": -2.03, "RPBE": -1.47, "ωB97M-V on a cluster": -2.15}, "agreement": "The slab's 3 methods with dispersion agree on the sign, and span 0.17 eV, or 8% of r²SCAN+rVV10's value. RPBE, without dispersion, has the same sign as r²SCAN+rVV10.", "zero_point_term_to_add_eV": {"r²SCAN+rVV10": -0.11}}, {"quantity": "reaction energy to the lowest product found", "definition": "The same equation's energy, to the lowest product of a separate search over sites and conformers, which a learned potential proposed and DFT relaxed. No path to that product was calculated. This case's series take this value. Its route or site, before it relaxed: at an OH bonded to one Si, with that group's own hydrogen, from a start that also touches an OH bonded to one Si. In it O98 is bonded to Si74 and Al113; O105 is bonded to H109, Si81 and Al113; Al113 is bonded to O98, C119, C115 and O105.", "eV": {"r²SCAN+rVV10": -2.54, "HSE06-D3(BJ)": -2.37, "rev-vdW-DF2": -2.33, "RPBE": -1.64}, "agreement": "The slab's 3 methods with dispersion agree on the sign, and span 0.21 eV, or 8% of r²SCAN+rVV10's value. RPBE, without dispersion, has the same sign as r²SCAN+rVV10."}, {"quantity": "reaction energy before anything leaves", "definition": "The energy of the path's end less that of the reactants apart.", "eV": {"r²SCAN+rVV10": -2.25, "CCSD(T) on a cluster": -2.27, "HSE06-D3(BJ)": -2.13, "rev-vdW-DF2": -2.09, "RPBE": -1.47, "ωB97M-V on a cluster": -2.2}, "agreement": "The slab's 3 methods with dispersion agree on the sign, and span 0.16 eV, or 7% of r²SCAN+rVV10's value. RPBE, without dispersion, has the same sign as r²SCAN+rVV10.", "zero_point_term_to_add_eV": {"r²SCAN+rVV10": -0.08}}, {"quantity": "desorption energy of what leaves", "definition": "The energy of the products apart less that of the path's end. It includes the surface's relaxation afterwards, and no barrier to it was searched for.", "eV": {"r²SCAN+rVV10": 0.04, "CCSD(T) on a cluster": 0.05, "HSE06-D3(BJ)": 0.06, "rev-vdW-DF2": 0.05, "RPBE": -0.01, "ωB97M-V on a cluster": 0.05}, "agreement": "The slab's 3 methods with dispersion agree on the sign, and span 0.02 eV.", "zero_point_term_to_add_eV": {"r²SCAN+rVV10": -0.03}}], "rate_constants": {"about": "log₁₀ of rates in s⁻¹ over one saddle at one site, by harmonic transition-state theory. Each takes its method's energies, and r²SCAN+rVV10's quantum vibrations of the atoms that the zero-point terms cover, with those under 50 cm⁻¹ raised to that. The spread is that of the methods with dispersion. It isn't the whole error, since tunnelling, other paths, anharmonic motion and the other atoms' entropy are left out. None is given where a barrier is too low for the theory, or from a molecule that the method binds by under 3kT. They haven't been checked against measurements, and aren't rates of growth or etching.", "tables": [{"of": "From the gas over the saddle. It's for a free site and an ideal gas at 1 Torr, and holds while adsorbed molecules mostly desorb again. None is given where they would mostly fill the site.", "rates": [{"celsius": 300, "log10_per_second": {"r²SCAN+rVV10": null, "CCSD(T) on a cluster": 4.8, "HSE06-D3(BJ)": null, "rev-vdW-DF2": null, "RPBE": -0.2, "ωB97M-V on a cluster": null}}, {"celsius": 400, "log10_per_second": {"r²SCAN+rVV10": null, "CCSD(T) on a cluster": 4.0, "HSE06-D3(BJ)": null, "rev-vdW-DF2": 4.2, "RPBE": -0.2, "ωB97M-V on a cluster": 4.1}}]}, {"of": "From the adsorbed complex over the saddle. The molecule can desorb instead, so this doesn't rank gases by how readily they react.", "rates": [{"celsius": 100, "log10_per_second": {"r²SCAN+rVV10": 5.8, "CCSD(T) on a cluster": 3.6, "HSE06-D3(BJ)": 4.5, "rev-vdW-DF2": 5.9, "RPBE": 6.0, "ωB97M-V on a cluster": 3.8}, "spread_in_decades": 2.3}, {"celsius": 200, "log10_per_second": {"r²SCAN+rVV10": 7.2, "CCSD(T) on a cluster": 5.5, "HSE06-D3(BJ)": 6.3, "rev-vdW-DF2": 7.3, "RPBE": 7.5, "ωB97M-V on a cluster": 5.7}, "spread_in_decades": 1.8}, {"celsius": 300, "log10_per_second": {"r²SCAN+rVV10": 8.2, "CCSD(T) on a cluster": 6.8, "HSE06-D3(BJ)": 7.4, "rev-vdW-DF2": 8.3, "RPBE": 8.4, "ωB97M-V on a cluster": 6.9}, "spread_in_decades": 1.5}, {"celsius": 400, "log10_per_second": {"r²SCAN+rVV10": 8.9, "CCSD(T) on a cluster": 7.7, "HSE06-D3(BJ)": 8.2, "rev-vdW-DF2": 9.0, "RPBE": 9.1, "ωB97M-V on a cluster": 7.8}, "spread_in_decades": 1.3}]}]}, "notes": ["HSE06-D3(BJ)'s exact exchange is on VASP's coarser grid (PRECFOCK = Fast). "], "states": {"about": "All of these are r²SCAN+rVV10's, unless a key names another method. An atom's number is its place in the cell, and a bonded neighbour is any atom within about 1.3 times the sum of the covalent radii, which at a saddle can be a mere contact. Energies count from the surface before the step, with any arriving gas far away. An imaginary wavenumber is from DFT's curvature along a direction that the optimiser's model gave, so its size is roughly a lower limit. Stiff vibrations are the harmonic ones above 1300 cm⁻¹, of the atoms around the reacting bonds alone. A slab's gap and edges are those of the whole thin slab at its k-points, surface states and underside included, so they aren't the material's own. Where a molecule has no bound empty level, its LUMO is a state of its box. The dipole is the whole cell's, and is positive where its positive end is on top. Bader's charges are from VASP's smooth valence density, in basins that critic2 found, and in tests lay up to 0.23 e from those of our DFT code (about 6% of Si's, and 10% of H's). ", "in_order": [{"state": "the surface before the step", "is": "a minimum", "lengths_Å": {"O105–H109": 0.96}, "stiff_vibrations_per_cm": [3705, 3773], "bonded_neighbours_Å": {"O98": "H102 0.97, Si74 1.63", "O105": "H109 0.96, Si81 1.63", "H109": "O105 0.96"}, "bader_charges_e": {"O98": -1.49, "O105": -1.47, "H109": 0.68}, "gap_eV": {"r²SCAN+rVV10": 6.71, "HSE06-D3(BJ)": 7.75}, "band_edges_from_the_vacuum_eV": {"r²SCAN+rVV10": {"highest_filled": -8.31, "lowest_empty": -1.59}, "HSE06-D3(BJ)": {"highest_filled": -9.19, "lowest_empty": -1.44}}, "dipole_e_Å": -0.1}, {"state": "the arriving gas", "is": "a molecule of AlC₂H₇", "lengths_Å": {"Al113–H114": 1.59}, "bonded_neighbours_Å": {"Al113": "H114 1.59, C115 1.95, C119 1.95", "H114": "Al113 1.59"}, "bader_charges_e": {"Al113": 2.22, "H114": -0.73}, "homo_lumo_gap_eV": {"r²SCAN+rVV10": 5.48, "HSE06-D3(BJ)": 6.14}}, {"state": "the adsorbed complex", "is": "a minimum off the path, the lowest that was found with the gas whole, which may lie at another site", "energy_eV": -1.36, "lengths_Å": {"Al113–H114": 1.65, "Al113–O105": 1.96, "Al113–Si81": 3.19}, "bonded_neighbours_Å": {"Si81": "O85 1.60, O78 1.60, O57 1.60, O105 1.68", "O105": "H109 0.97, Si81 1.68, Al113 1.96", "Al113": "H114 1.65, C115 1.95, C119 1.97, O105 1.96", "H114": "Al113 1.65"}, "bader_charges_e": {"Si81": 3.24, "O105": -1.55, "Al113": 2.3, "H114": -0.72, "sum over the atoms from the gas": 0.09}, "gap_eV": {"r²SCAN+rVV10": 5.26, "HSE06-D3(BJ)": 6.07}, "dipole_e_Å": -0.14}, {"state": "the path's start", "is": "a minimum", "energy_eV": -1.13, "lengths_Å": {"H109–H114": 3.2, "Al113–O105": 1.98, "O105–H109": 0.98, "Al113–H114": 1.59, "Al113–O98": 3.72}}, {"state": "the saddle", "is": "a saddle", "energy_eV": -0.76, "lengths_Å": {"H109–H114": 1.19, "Al113–O105": 1.89, "O105–H109": 1.13, "Al113–H114": 1.73, "Al113–O98": 3.19}, "angles_deg": {"O105–H109–H114": 140, "Al113–H114–H109": 76, "H109–O105–Al113": 70, "H114–Al113–O105": 74}, "imaginary_wavenumber_per_cm": 946, "bonded_neighbours_Å": {"O98": "H102 0.96, Si74 1.63", "O105": "H109 1.13, Si81 1.63, Al113 1.89", "H109": "O105 1.13, Al113 1.84", "Al113": "H114 1.73, H109 1.84, O105 1.89, C115 1.95, C119 1.96", "H114": "Al113 1.73"}, "bader_charges_e": {"O98": -1.46, "O105": -1.54, "H109": 0.52, "Al113": 2.31, "H114": -0.61}, "gap_eV": {"r²SCAN+rVV10": 5.37, "HSE06-D3(BJ)": 6.18}, "dipole_e_Å": 0.0}, {"state": "the path's end", "is": "a minimum", "energy_eV": -2.25, "lengths_Å": {"H109–H114": 0.75, "Al113–O105": 1.74, "O105–H109": 2.69, "Al113–H114": 3.84, "Al113–O98": 2.08}, "bonded_neighbours_Å": {"O98": "H102 0.97, Si74 1.69, Al113 2.08", "O105": "Si81 1.59, Al113 1.74", "H109": "H114 0.75", "Al113": "O105 1.74, O98 2.08, C115 1.95, C119 1.97", "H114": "H109 0.75"}, "bader_charges_e": {"O98": -1.51, "O105": -1.63, "H109": 0.03, "Al113": 2.36, "H114": -0.03}, "gap_eV": {"r²SCAN+rVV10": 4.83, "HSE06-D3(BJ)": 5.64}, "dipole_e_Å": -0.11}, {"state": "the surface after the step", "is": "a minimum", "lengths_Å": {"Al113–O105": 1.74, "Al113–O98": 2.08}, "bonded_neighbours_Å": {"O98": "H102 0.97, Si74 1.69, Al113 2.08", "O105": "Si81 1.59, Al113 1.74", "Al113": "O105 1.74, O98 2.08, C115 1.95, C119 1.97"}, "bader_charges_e": {"O98": -1.51, "O105": -1.63, "Al113": 2.36}, "gap_eV": {"r²SCAN+rVV10": 4.83, "HSE06-D3(BJ)": 5.61}, "band_edges_from_the_vacuum_eV": {"r²SCAN+rVV10": {"highest_filled": -6.48, "lowest_empty": -1.65}, "HSE06-D3(BJ)": {"highest_filled": -7.12, "lowest_empty": -1.51}}, "dipole_e_Å": -0.09}, {"state": "the leaving gas", "is": "a molecule of H₂", "lengths_Å": {"H109–H114": 0.74}, "stiff_vibrations_per_cm": [4375], "bonded_neighbours_Å": {"H109": "H114 0.74", "H114": "H109 0.74"}, "bader_charges_e": {"H109": 0.03, "H114": -0.03}, "homo_lumo_gap_eV": {"r²SCAN+rVV10": 10.86, "HSE06-D3(BJ)": 11.46}}]}, "structures": {"about": "Positions in Å of the reacting groups and the atoms that hold them, with the vacuum along +z. The slab is periodic in its plane, so two bonded atoms may be printed a cell apart. The minima and saddles are r²SCAN+rVV10's.", "the path's start": "Si74 1.15 10.60 12.40; Si81 5.07 12.22 12.70; O98 1.26 11.26 13.87; H102 1.60 10.75 14.61; O105 4.91 11.34 14.11; H109 4.97 10.37 13.98; Al113 4.31 11.72 15.96; H114 5.69 11.77 16.76; C115 3.16 10.12 16.24; H116 3.06 9.48 15.35; H117 2.15 10.38 16.57; H118 3.56 9.46 17.01; C119 3.31 13.39 15.61; H120 2.53 13.06 14.92; H121 2.84 13.77 16.53; H122 3.89 14.20 15.16", "the saddle": "Si74 1.20 10.60 12.39; Si81 5.08 12.34 12.75; O98 1.38 11.24 13.87; H102 1.42 10.62 14.61; O105 4.89 11.64 14.21; H109 5.58 11.66 15.11; Al113 3.89 11.57 15.82; H114 5.55 11.60 16.29; C115 3.03 9.84 16.14; H116 3.08 9.19 15.26; H117 1.98 9.93 16.46; H118 3.54 9.29 16.94; C119 2.99 13.27 16.16; H120 1.91 13.14 16.07; H121 3.17 13.67 17.17; H122 3.34 14.04 15.46", "the path's end": "Si74 1.26 10.62 12.38; Si81 5.02 12.32 12.77; O98 1.57 11.19 13.93; H102 0.87 10.97 14.56; O105 4.61 11.55 14.10; H109 6.36 12.42 15.95; Al113 3.24 11.42 15.16; H114 6.57 12.61 16.64; C115 3.02 9.77 16.16; H116 3.07 8.88 15.53; H117 2.07 9.73 16.71; H118 3.81 9.65 16.92; C119 2.80 13.14 16.01; H120 1.73 13.27 16.25; H121 3.32 13.22 16.98; H122 3.15 14.00 15.43"}, "run_times": ["search for the step's paths with the learned potential PET-MAD and D3(BJ) (122 atoms): 5,436 s on 16 vCPUs (AMD EPYC).", "first guesses at the step's saddles with the learned potential PET-MAD and D3(BJ) (122 atoms): 277 s on 16 vCPUs (Intel Xeon).", "searches for saddles and their ends with a learned potential, and not DFT, 3 runs (122 atoms): 47 to 234 s each on one shared H100.", "relaxations with a learned potential, and not DFT, 2 runs (120 to 122 atoms): 45 s each on one shared H100.", "checks of the proposed structures with the learned potential PET-MAD and D3(BJ), 2 runs (122 atoms): 43 to 284 s each on 8 vCPUs (AMD EPYC).", "search for the lowest product with the learned potential PET-MAD and D3(BJ) (122 atoms): 848 s on 16 vCPUs (AMD EPYC).", "single points of a molecule or a capped cluster in HSE06-D3(BJ), ωB97M-V, r²SCAN+rVV10, in a triple-zeta basis, in PySCF, 7 runs (2 to 22 atoms): 6 to 144 s each on 8 vCPUs (AMD EPYC, Intel Xeon).", "CCSD(T) of a molecule or a capped cluster in a triple-zeta basis, with MP2 in a quadruple-zeta one, in PySCF, 3 runs (2 to 12 atoms): 5 to 43 s each on 8 vCPUs (AMD EPYC).", "CCSD(T) of a molecule or a capped cluster in a triple-zeta basis, with MP2 in a quadruple-zeta one, in PySCF, 4 runs (20 to 22 atoms): 309 to 456 s each on 16 vCPUs (AMD EPYC, Intel Xeon)."]}